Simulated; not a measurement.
{"formula": "AgCd5Cl12", "space_group": "C2/m", "property": "refractive index and optical absorption", "method": {"name": "r²SCAN+rVV10 by independent particles, moved to HSE06's gap, without excitons, local fields, phonons or spin–orbit coupling", "program": "dft", "known_error": "We have no test on magnets, and in our tests on 54 other crystals with direct gaps over 1.2 eV, it missed the refractive index measured below the gap by 3% on average."}, "notes": ["The onsets share the error of HSE06's gap. We have no test on such magnets, and in our tests on 44 magnetic insulators of 3d metals HSE06 missed the measured gap by 0.7 eV on average.", "The remaining notes are on the crystal's structure and ground state.", "Without a U, the gap in r²SCAN+rVV10 of a compound with moments on an open d shell can be several times too narrow.", "r²SCAN+rVV10 can choose the wrong magnetic order, or give one to a crystal that really has none."], "caution": "Some of these results are doubtful; see the notes after them.", "structure": {"cell": {"a": 6.711, "b": 11.319, "c": 11.911, "beta": 102.63}, "sites": [["Ag", "2a", 0, 0, 0], ["Cd", "2d", 0, 0.5, 0.5], ["Cd", "4g", 0, 0.3386, 0], ["Cd", "4h", 0, 0.1666, 0.5], ["Cl", "4i", 0.1211, 0, 0.3766], ["Cl", "4i", 0.3067, 0, 0.8678], ["Cl", "8j", 0.199, 0.1606, 0.1187], ["Cl", "8j", 0.1189, 0.3325, 0.3757]], "relaxed_in": "r²SCAN+rVV10", "starting_structure": "a calculated one from the Alexandria database"}, "values": {"refractive_index_at_long_wavelengths": 1.93, "electronic_permittivity": 3.72, "refractive_index_at_589_nm": 2.06, "refractive_index_at_589_nm_by_polarisation": {"at 38° from a": 1.88, "at 50° from c": 2.08, "along b": 2.22}, "birefringence_at_long_wavelengths": 0.179, "birefringence_at_589_nm": 0.344, "abbe_number": null, "onset_of_direct_absorption_at_1_per_μm_eV": 1.67, "onset_above_band_gap_eV": 0.02, "onset_of_direct_absorption_at_10_per_μm_eV": 3.28, "direct_absorption_at_589_nm_per_μm": 0.2, "efficiency_of_an_ideal_solar_cell_0.5_μm_thick_by_direct_absorption_percent": 18.1}, "ground_state": {"method": "r²SCAN+rVV10", "program": "dft", "energy_above_hull_meV_per_atom": 12, "magnetic_order": "antiferromagnetic", "kind_of_order_is_decided_in_this_method": false}, "notes_on_the_results": {"notes": ["Every transition is moved up by 0.96 eV, which makes the least direct gap 1.65 eV, as in HSE06. That is also its band gap. The calculated cell, of 36 atoms, is nearly 6 copies of a smaller one, whose bands it folds together, so the least direct gap here may be an indirect gap of that smaller cell.", "The transition across r²SCAN+rVV10's least direct gap is forbidden or nearly so: its Kane energy 2|p|²/m is under 0.01 eV. No transition at that point up to 3.0 eV higher has a mean Kane energy of 1 eV.", "Some polarisation reaches 1 per μm at 1.66 eV, but from 1.87 to 2.11 eV none does, and only at 2.37 eV do they all. The first polarisation lies at 12° from b and the last along a, 78° apart. In between, the strongest absorption falls back to 0.00 per μm, at 2.00 eV.", "Up to 9 eV, the mean ε₂, smoothed by 0.1 eV, has peaks of 1.2 at 3.4 eV, 0.78 at 4.1 eV and 4.6 at 8.0 eV.", "Light of 589 nm lies above the direct gap, so the index there is the real part of a complex one, which we haven't tested and which can change fast with the wavelength. The mean index rises by 0.1944 from 656 to 486 nm, for an Abbe number of 5.5, which doesn't count, since the crystal absorbs at or near those wavelengths.", "Sunlight (AM1.5G) offers 24.0 mA/cm² above the band gap of 1.65 eV, of which a film 500 nm thick on a mirror, with no reflection at its front, absorbs 14.6. With only the radiative loss of a perfect absorber with that gap, a film's efficiency would be 18.1%. That is as uncertain as the absorption near the edge.", "The shift exceeds the gap that it corrects, so the strength of the absorption near the edge is uncertain. Where that absorption is strong, the index is uncertain too, even at long wavelengths. In a magnet one shift for all transitions is crude, and those within an ion's own shell, which colour many such crystals, are missing. Local fields would lower the index and the absorption most for light polarised perpendicular to its layers. In our tests on four layered semiconductors, that index less the one within the layers was 0.2 to 0.6 too high, so a large birefringence may be half the real one, and a small one many times too small or of the wrong sign.", "A weaker band lies below the main absorption, and the onset at 1 per μm may be either's.", "The remaining notes are on the crystal's structure and ground state.", "The magnetic order is undecided, since the lowest states are too close to rank with confidence."]}, "run_times": {"this_property": ["HSE06 single point with band energies (36 atoms, 8 k-points, bands at 7 k-points, spin-polarised): 4.1 min on 32 vCPUs (Intel Xeon).", "r²SCAN+rVV10 single point with independent-particle optics (36 atoms, 54 k-points, 364 bands, k·p interpolation between the k-points, spin-polarised): 5.0 min on 16 vCPUs (Intel Xeon).", "r²SCAN+rVV10 single point with independent-particle optics (36 atoms, 54 k-points, 1 k-point for the optics, 53 empty bands, spin-polarised): 1.7 min on 16 vCPUs (Intel Xeon).", "Together these used 4.0 vCPU-hours."]}}